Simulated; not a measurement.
{"material": "amorphous La₀.₈Nb₀.₂O₁.₇ on GaN", "family": "amorphous insulators on GaN and silicon carbide", "design": {"channel": "GaN", "host": "La", "guest": "Nb", "share": 0.2, "nitrogen": 0}, "what": "one periodic stack of amorphous La₀.₈Nb₀.₂O₁.₇ and GaN(0001), with two interfaces", "formula": "Ga120La29Nb7H18N120O70", "method": "Quenched from the melt with the learned potential PET-MAD, and partly relaxed in r²SCAN with the channel's inner planes held. The barriers use this stack's line-up, HSE06 edges for the channel, and dielectric-dependent PBE0 edges for the vibrating glass. The channel is two mirrored halves, whose backs are capped with hydrogen and face each other across a gap.", "check_against_measurements": {"summary": "Barriers for holes were compared with 18 photoemission values from three groups, mostly of simple oxides on GaN. A change of insulator within one group's values was 0.63 eV off, against 1.03 eV for predicting no change, but among the metal oxides alone it was hardly better than predicting no change. Barriers for electrons failed the same check (1.6 eV off, no better than no change), and oxynitrides, the interface's own dipole and the other properties are unchecked.", "properties": {"barrier for holes": {"bar": "missed, with an error in a change of 0.63 eV, where 0.5 was allowed and predicting no change gives 1.03", "least_change_taken_as_resolved": "0.65 eV"}}, "failed": {"barrier for electrons": "an error in a change of 1.63 eV, against a bar of 0.50 and 1.60 for predicting no change"}}, "known_limit": "Against 12 measured cases on GaN and SiC, ten of this method's conduction edges were within about 0.8 eV, as often high as low. MgO's was about 3 eV too low, and that of an oxide of Al and Ti 1.5 eV too high. So a change in the barrier for electrons between insulators was no better than predicting none.", "caveats": ["By our own rule, a cell is partly crystallised if its cations' strongest Bragg peak is over half a perfect crystal's. Glassy ones have 0.15 to 0.4 of it, and some lie between.", "The hybrid's gaps of these glasses can miss those of real films by about 2 eV either way. Silica's is 9.9 eV against a measured 8.9 (Afanas'ev and Stesmans, 2000), and MgO's barriers on GaN are 2.3 eV for holes and 0.1 for electrons, against a measured 1.2 and 2.8 (Supardan and colleagues, 2019)."], "against_photoemission": "This very pair wasn't compared. In the check's La₂O₃ on GaN, the barrier for holes is 0.97 eV below one group's measured value. This design may miss by another amount.", "quench_ps": 13.8, "partly_crystallised": false, "strongest_bragg_peak_of_the_cations": 0.324, "barriers_ev": {"electrons": 1.122, "holes": 1.151}, "r2scan_gap_at_one_k_point_ev": 2.237, "largest_force_left_ev_angstrom": 0.072, "structure_from_learned_potential": {"lattice_angstrom": [[9.567, 5.524, 0.0], [-9.567, 5.524, 0.0], [0.0, 0.0, 48.961]], "sites_fractional": [["Ga", 0.9995, 0.4999, 0.566], ["Ga", 0.1634, 0.8309, 0.5746], ["Ga", 0.003, 0.9937, 0.5705], ["Ga", 0.1593, 0.3246, 0.5722], ["Ga", 0.3369, 0.6619, 0.576], ["Ga", 0.3311, 0.1762, 0.5704], ["Ga", 0.5058, 0.5013, 0.5741], ["Ga", 0.6708, 0.8376, 0.5741], ["Ga", 0.5012, 0.9987, 0.5735], ["Ga", 0.6595, 0.3268, 0.5735], ["Ga", 0.8317, 0.6661, 0.573], ["Ga", 0.8309, 0.1684, 0.5707], ["N", 0.1705, 0.6667, 0.5614], ["N", 0.3318, 0.0006, 0.5618], ["N", 0.1608, 0.1631, 0.5574], ["N", 0.3324, 0.4944, 0.5612], ["N", 0.4983, 0.8312, 0.5608], ["N", 0.5038, 0.337, 0.5587], ["N", 0.6686, 0.6702, 0.5602], ["N", 0.8376, 0.0037, 0.5597], ["N", 0.6628, 0.1645, 0.559], ["N", 0.8289, 0.4956, 0.5606], ["N", 0.9994, 0.825, 0.5585], ["N", 0.9975, 0.3336, 0.5583], ["Ga", 0.1699, 0.6691, 0.52], ["Ga", 0.3333, 0.0001, 0.5208], ["Ga", 0.1658, 0.1663, 0.5187], ["Ga", 0.3338, 0.4995, 0.5209], ["Ga", 0.5, 0.833, 0.5207], ["Ga", 0.5008, 0.3346, 0.5196], ["Ga", 0.6665, 0.6673, 0.5204], ["Ga", 0.8336, 0.9998, 0.5199], ["Ga", 0.6655, 0.1663, 0.5196], ["Ga", 0.8307, 0.4993, 0.5196], ["Ga", 0.0001, 0.832, 0.5194], ["Ga", 0.0001, 0.3319, 0.5186], ["N", 0.0, 0.5, 0.5069], ["N", 0.1667, 0.8333, 0.5069], ["N", 0.0, 0.0, 0.5069], ["N", 0.1667, 0.3333, 0.5069], ["N", 0.3333, 0.6667, 0.5069], ["N", 0.3333, 0.1667, 0.5069], ["N", 0.5, 0.5, 0.5069], ["N", 0.6667, 0.8333, 0.5069], ["N", 0.5, 0.0, 0.5069], ["N", 0.6667, 0.3333, 0.5069], ["N", 0.8333, 0.6667, 0.5069], ["N", 0.8333, 0.1667, 0.5069], ["Ga", 0.0, 0.5, 0.467], ["Ga", 0.1667, 0.8333, 0.467], ["Ga", 0.0, 0.0, 0.467], ["Ga", 0.1667, 0.3333, 0.467], ["Ga", 0.3333, 0.6667, 0.467], ["Ga", 0.3333, 0.1667, 0.467], ["Ga", 0.5, 0.5, 0.467], ["Ga", 0.6667, 0.8333, 0.467], ["Ga", 0.5, 0.0, 0.467], ["Ga", 0.6667, 0.3333, 0.467], ["Ga", 0.8333, 0.6667, 0.467], ["Ga", 0.8333, 0.1667, 0.467], ["N", 0.1667, 0.6667, 0.4539], ["N", 0.3333, 1.0, 0.4539], ["N", 0.1667, 0.1667, 0.4539], ["N", 0.3333, 0.5, 0.4539], ["N", 0.5, 0.8333, 0.4539], ["N", 0.5, 0.3333, 0.4539], ["N", 0.6667, 0.6667, 0.4539], ["N", 0.8333, 1.0, 0.4539], ["N", 0.6667, 0.1667, 0.4539], ["N", 0.8333, 0.5, 0.4539], ["N", 0.0, 0.8333, 0.4539], ["N", 1.0, 0.3333, 0.4539], ["Ga", 0.1667, 0.6667, 0.4139], ["Ga", 0.3333, 1.0, 0.4139], ["Ga", 0.1667, 0.1667, 0.4139], ["Ga", 0.3333, 0.5, 0.4139], ["Ga", 0.5, 0.8333, 0.4139], ["Ga", 0.5, 0.3333, 0.4139], ["Ga", 0.6667, 0.6667, 0.4139], ["Ga", 0.8333, 1.0, 0.4139], ["Ga", 0.6667, 0.1667, 0.4139], ["Ga", 0.8333, 0.5, 0.4139], ["Ga", 0.0, 0.8333, 0.4139], ["Ga", 1.0, 0.3333, 0.4139], ["N", 0.0, 0.5, 0.4008], ["N", 0.1667, 0.8333, 0.4008], ["N", 0.0, 0.0, 0.4008], ["N", 0.1667, 0.3333, 0.4008], ["N", 0.3333, 0.6667, 0.4008], ["N", 0.3333, 0.1667, 0.4008], ["N", 0.5, 0.5, 0.4008], ["N", 0.6667, 0.8333, 0.4008], ["N", 0.5, 0.0, 0.4008], ["N", 0.6667, 0.3333, 0.4008], ["N", 0.8333, 0.6667, 0.4008], ["N", 0.8333, 0.1667, 0.4008], ["Ga", 0.0, 0.5, 0.3609], ["Ga", 0.1667, 0.8333, 0.3609], ["Ga", 0.0, 0.0, 0.3609], ["Ga", 0.1667, 0.3333, 0.3609], ["Ga", 0.3333, 0.6667, 0.3609], ["Ga", 0.3333, 0.1667, 0.3609], ["Ga", 0.5, 0.5, 0.3609], ["Ga", 0.6667, 0.8333, 0.3609], ["Ga", 0.5, 0.0, 0.3609], ["Ga", 0.6667, 0.3333, 0.3609], ["Ga", 0.8333, 0.6667, 0.3609], ["Ga", 0.8333, 0.1667, 0.3609], ["N", 0.1667, 0.6667, 0.3478], ["N", 0.3333, 1.0, 0.3478], ["N", 0.1667, 0.1667, 0.3478], ["N", 0.3333, 0.5, 0.3478], ["N", 0.5, 0.8333, 0.3478], ["N", 0.5, 0.3333, 0.3478], ["N", 0.6667, 0.6667, 0.3478], ["N", 0.8333, 1.0, 0.3478], ["N", 0.6667, 0.1667, 0.3478], ["N", 0.8333, 0.5, 0.3478], ["N", 0.0, 0.8333, 0.3478], ["N", 1.0, 0.3333, 0.3478], ["H", 0.3333, 1.0, 0.327], ["H", 0.1667, 0.1667, 0.327], ["H", 0.3333, 0.5, 0.327], ["H", 0.5, 0.8333, 0.327], ["H", 0.6667, 0.6667, 0.327], ["H", 0.6667, 0.1667, 0.327], ["H", 0.8333, 0.5, 0.327], ["H", 0.0, 0.8333, 0.327], ["H", 1.0, 0.3333, 0.327], ["Ga", 0.9977, 0.502, 0.0003], ["Ga", 0.1649, 0.8278, 0.9999], ["Ga", 0.0056, 0.0006, 0.9994], ["Ga", 0.1645, 0.3312, 0.9983], ["Ga", 0.3414, 0.6789, 0.0006], ["Ga", 0.3357, 0.1604, 0.0034], ["Ga", 0.4953, 0.5003, 0.9987], ["Ga", 0.6729, 0.8423, 0.9985], ["Ga", 0.5019, 0.0024, 0.0111], ["Ga", 0.6556, 0.3335, 0.9983], ["Ga", 0.8279, 0.6646, 0.9964], ["Ga", 0.8321, 0.1749, 0.0005], ["N", 0.1679, 0.6656, 0.0135], ["N", 0.3289, 0.9908, 0.016], ["N", 0.1691, 0.168, 0.0129], ["N", 0.3298, 0.5029, 0.0118], ["N", 0.5087, 0.838, 0.0148], ["N", 0.4957, 0.3362, 0.0139], ["N", 0.6644, 0.6696, 0.0113], ["N", 0.839, 0.0072, 0.0121], ["N", 0.6656, 0.1734, 0.0142], ["N", 0.8273, 0.4991, 0.0118], ["N", 0.9976, 0.8296, 0.0119], ["N", 0.0021, 0.3363, 0.013], ["Ga", 0.1667, 0.6664, 0.0531], ["Ga", 0.33, 0.9984, 0.0554], ["Ga", 0.1661, 0.1673, 0.053], ["Ga", 0.3327, 0.4995, 0.0523], ["Ga", 0.5011, 0.8306, 0.0547], ["Ga", 0.5006, 0.3349, 0.0533], ["Ga", 0.6669, 0.6667, 0.0519], ["Ga", 0.8342, 0.0007, 0.0524], ["Ga", 0.67, 0.1711, 0.0544], ["Ga", 0.8325, 0.5007, 0.0521], ["Ga", 0.9988, 0.8321, 0.0523], ["Ga", 0.0015, 0.3346, 0.0528], ["N", 0.0, 0.5, 0.0661], ["N", 0.1667, 0.8333, 0.0661], ["N", 0.0, 0.0, 0.0661], ["N", 0.1667, 0.3333, 0.0661], ["N", 0.3333, 0.6667, 0.0661], ["N", 0.3333, 0.1667, 0.0661], ["N", 0.5, 0.5, 0.0661], ["N", 0.6667, 0.8333, 0.0661], ["N", 0.5, 0.0, 0.0661], ["N", 0.6667, 0.3333, 0.0661], ["N", 0.8333, 0.6667, 0.0661], ["N", 0.8333, 0.1667, 0.0661], ["Ga", 0.0, 0.5, 0.1061], ["Ga", 0.1667, 0.8333, 0.1061], ["Ga", 0.0, 0.0, 0.1061], ["Ga", 0.1667, 0.3333, 0.1061], ["Ga", 0.3333, 0.6667, 0.1061], ["Ga", 0.3333, 0.1667, 0.1061], ["Ga", 0.5, 0.5, 0.1061], ["Ga", 0.6667, 0.8333, 0.1061], ["Ga", 0.5, 0.0, 0.1061], ["Ga", 0.6667, 0.3333, 0.1061], ["Ga", 0.8333, 0.6667, 0.1061], ["Ga", 0.8333, 0.1667, 0.1061], ["N", 0.1667, 0.6667, 0.1192], ["N", 0.3333, 1.0, 0.1192], ["N", 0.1667, 0.1667, 0.1192], ["N", 0.3333, 0.5, 0.1192], ["N", 0.5, 0.8333, 0.1192], ["N", 0.5, 0.3333, 0.1192], ["N", 0.6667, 0.6667, 0.1192], ["N", 0.8333, 1.0, 0.1192], ["N", 0.6667, 0.1667, 0.1192], ["N", 0.8333, 0.5, 0.1192], ["N", 0.0, 0.8333, 0.1192], ["N", 1.0, 0.3333, 0.1192], ["Ga", 0.1667, 0.6667, 0.1591], ["Ga", 0.3333, 1.0, 0.1591], ["Ga", 0.1667, 0.1667, 0.1591], ["Ga", 0.3333, 0.5, 0.1591], ["Ga", 0.5, 0.8333, 0.1591], ["Ga", 0.5, 0.3333, 0.1591], ["Ga", 0.6667, 0.6667, 0.1591], ["Ga", 0.8333, 1.0, 0.1591], ["Ga", 0.6667, 0.1667, 0.1591], ["Ga", 0.8333, 0.5, 0.1591], ["Ga", 0.0, 0.8333, 0.1591], ["Ga", 1.0, 0.3333, 0.1591], ["N", 0.0, 0.5, 0.1722], ["N", 0.1667, 0.8333, 0.1722], ["N", 0.0, 0.0, 0.1722], ["N", 0.1667, 0.3333, 0.1722], ["N", 0.3333, 0.6667, 0.1722], ["N", 0.3333, 0.1667, 0.1722], ["N", 0.5, 0.5, 0.1722], ["N", 0.6667, 0.8333, 0.1722], ["N", 0.5, 0.0, 0.1722], ["N", 0.6667, 0.3333, 0.1722], ["N", 0.8333, 0.6667, 0.1722], ["N", 0.8333, 0.1667, 0.1722], ["Ga", 0.0, 0.5, 0.2122], ["Ga", 0.1667, 0.8333, 0.2122], ["Ga", 0.0, 0.0, 0.2122], ["Ga", 0.1667, 0.3333, 0.2122], ["Ga", 0.3333, 0.6667, 0.2122], ["Ga", 0.3333, 0.1667, 0.2122], ["Ga", 0.5, 0.5, 0.2122], ["Ga", 0.6667, 0.8333, 0.2122], ["Ga", 0.5, 0.0, 0.2122], ["Ga", 0.6667, 0.3333, 0.2122], ["Ga", 0.8333, 0.6667, 0.2122], ["Ga", 0.8333, 0.1667, 0.2122], ["N", 0.1667, 0.6667, 0.2253], ["N", 0.3333, 1.0, 0.2253], ["N", 0.1667, 0.1667, 0.2253], ["N", 0.3333, 0.5, 0.2253], ["N", 0.5, 0.8333, 0.2253], ["N", 0.5, 0.3333, 0.2253], ["N", 0.6667, 0.6667, 0.2253], ["N", 0.8333, 1.0, 0.2253], ["N", 0.6667, 0.1667, 0.2253], ["N", 0.8333, 0.5, 0.2253], ["N", 0.0, 0.8333, 0.2253], ["N", 1.0, 0.3333, 0.2253], ["H", 0.3333, 1.0, 0.2461], ["H", 0.1667, 0.1667, 0.2461], ["H", 0.3333, 0.5, 0.2461], ["H", 0.5, 0.8333, 0.2461], ["H", 0.6667, 0.6667, 0.2461], ["H", 0.6667, 0.1667, 0.2461], ["H", 0.8333, 0.5, 0.2461], ["H", 0.0, 0.8333, 0.2461], ["H", 1.0, 0.3333, 0.2461], ["O", 0.8142, 0.5963, 0.8408], ["O", 0.7203, 0.8053, 0.7286], ["La", 0.3167, 0.0392, 0.8758], ["O", 0.819, 0.1941, 0.6084], ["O", 0.3789, 0.0699, 0.7179], ["O", 0.198, 0.0759, 0.7796], ["Nb", 0.6689, 0.8033, 0.765], ["O", 0.3749, 0.3125, 0.8916], ["La", 0.4023, 0.9576, 0.9447], ["O", 0.9325, 0.6677, 0.6626], ["O", 0.3188, 0.2179, 0.6057], ["O", 0.0233, 0.0054, 0.9615], ["O", 0.4977, 0.0517, 0.6627], ["Nb", 0.9843, 0.8004, 0.6346], ["O", 0.4743, 0.4931, 0.9609], ["O", 0.4005, 0.3176, 0.8044], ["O", 0.6936, 0.8756, 0.6102], ["Nb", 0.7685, 0.5044, 0.7261], ["O", 0.0799, 0.6626, 0.8032], ["O", 0.2615, 0.0323, 0.9192], ["O", 0.036, 0.4449, 0.904], ["O", 0.0533, 0.0214, 0.7192], ["O", 0.8157, 0.6698, 0.9584], ["La", 0.2414, 0.1821, 0.6922], ["La", 0.9148, 0.8204, 0.6968], ["O", 0.5337, 0.5107, 0.6112], ["O", 0.7464, 0.0707, 0.6567], ["O", 0.3761, 0.7321, 0.9639], ["O", 0.368, 0.5964, 0.9054], ["O", 0.7897, 0.7671, 0.7853], ["La", 0.3381, 0.2646, 0.9408], ["O", 0.8938, 0.3198, 0.8506], ["O", 0.93, 0.2075, 0.7364], ["La", 0.0235, 0.8322, 0.9336], ["O", 0.66, 0.0987, 0.714], ["O", 0.6228, 0.3219, 0.9615], ["O", 0.4013, 0.8996, 0.8983], ["Nb", 0.6804, 0.1714, 0.6339], ["O", 0.1517, 0.8254, 0.6128], ["La", 0.2018, 0.5421, 0.9429], ["Nb", 0.2179, 0.204, 0.8134], ["O", 0.4932, 0.0956, 0.7833], ["O", 0.9105, 0.6697, 0.7382], ["O", 0.4112, 0.287, 0.6584], ["La", 0.8938, 0.2446, 0.6912], ["La", 0.2518, 0.9033, 0.8025], ["Nb", 0.839, 0.1733, 0.8761], ["La", 0.8479, 0.5814, 0.7961], ["O", 0.0882, 0.2459, 0.6695], ["Nb", 0.4837, 0.0027, 0.6996], ["O", 0.2085, 0.5713, 0.8525], ["O", 0.3535, 0.6507, 0.613], ["O", 0.1111, 0.2964, 0.608], ["La", 0.986, 0.0644, 0.759], ["O", 0.8596, 0.8569, 0.6532], ["O", 0.1838, 0.8238, 0.9624], ["O", 0.7219, 0.9896, 0.7746], ["O", 0.4346, 0.8177, 0.699], ["La", 0.8068, 0.3826, 0.936], ["O", 0.7771, 0.5001, 0.8963], ["O", 0.5158, 0.0163, 0.6119], ["O", 0.3578, 0.12, 0.9683], ["O", 0.0128, 0.9613, 0.6071], ["O", 0.6804, 0.5513, 0.6989], ["La", 0.6144, 0.1278, 0.8248], ["O", 0.8169, 0.1972, 0.9639], ["La", 0.4403, 0.7631, 0.8704], ["O", 0.6857, 0.8717, 0.9607], ["O", 0.477, 0.5993, 0.6661], ["La", 0.5958, 0.4468, 0.8679], ["La", 0.8503, 0.8368, 0.867], ["O", 0.188, 0.0414, 0.8332], ["La", 0.4146, 0.2342, 0.7583], ["O", 0.4879, 0.6671, 0.7628], ["La", 0.3259, 0.0609, 0.6317], ["La", 0.9422, 0.0875, 0.6318], ["La", 0.6618, 0.4792, 0.6452], ["La", 0.3151, 0.4136, 0.633], ["O", 0.3719, 0.3606, 0.7242], ["O", 0.8364, 0.862, 0.9116], ["O", 0.6426, 0.3049, 0.6114], ["La", 0.6237, 0.6803, 0.9345], ["O", 0.9829, 0.1467, 0.8877], ["O", 0.0988, 0.2469, 0.79], ["O", 0.8476, 0.3574, 0.7951], ["O", 0.7543, 0.3178, 0.659], ["O", 0.8465, 0.6567, 0.6106], ["La", 0.9876, 0.5811, 0.8714], ["La", 0.479, 0.5947, 0.7111], ["O", 0.6643, 0.4106, 0.7572], ["O", 0.717, 0.0125, 0.8562], ["La", 0.7451, 0.2088, 0.7581], ["O", 0.8393, 0.3913, 0.7177], ["O", 0.5433, 0.2183, 0.8554], ["La", 0.5288, 0.8051, 0.6413], ["O", 0.1608, 0.3207, 0.9594], ["O", 0.0018, 0.5149, 0.9628], ["O", 0.6213, 0.6828, 0.8722], ["O", 0.1303, 0.9595, 0.6609], ["La", 0.2063, 0.3936, 0.8826], ["O", 0.0424, 0.8072, 0.8819], ["La", 0.0759, 0.4318, 0.8139], ["O", 0.7464, 0.1663, 0.9073], ["O", 0.3976, 0.9265, 0.8361], ["O", 0.1767, 0.3059, 0.839], ["La", 0.8847, 0.072, 0.9396]]}, "structure_after_r2scan": {"lattice_angstrom": [[9.567, 5.524, 0.0], [-9.567, 5.524, 0.0], [0.0, 0.0, 48.961]], "sites_fractional": [["Ga", 0.9995, 0.4995, 0.5668], ["Ga", 0.1635, 0.8308, 0.5746], ["Ga", 0.0028, 0.9929, 0.5706], ["Ga", 0.1585, 0.3242, 0.5723], ["Ga", 0.3372, 0.6615, 0.5763], ["Ga", 0.3307, 0.1771, 0.5705], ["Ga", 0.506, 0.5012, 0.5743], ["Ga", 0.6715, 0.8376, 0.5744], ["Ga", 0.5018, 0.9982, 0.5739], ["Ga", 0.6592, 0.3258, 0.5739], ["Ga", 0.8318, 0.6654, 0.5735], ["Ga", 0.8309, 0.1685, 0.5712], ["N", 0.1706, 0.6664, 0.5615], ["N", 0.3323, 0.0013, 0.562], ["N", 0.1603, 0.1628, 0.5574], ["N", 0.3323, 0.494, 0.5612], ["N", 0.4989, 0.8308, 0.5609], ["N", 0.5041, 0.337, 0.5588], ["N", 0.6693, 0.6702, 0.5603], ["N", 0.8378, 0.004, 0.5599], ["N", 0.6631, 0.1642, 0.5592], ["N", 0.8288, 0.4951, 0.5608], ["N", 0.9992, 0.8243, 0.5586], ["N", 0.9969, 0.3333, 0.5583], ["Ga", 0.1698, 0.6688, 0.5202], ["Ga", 0.3335, 0.0003, 0.521], ["Ga", 0.1657, 0.1663, 0.5188], ["Ga", 0.3339, 0.4995, 0.5211], ["Ga", 0.5001, 0.8329, 0.521], ["Ga", 0.501, 0.3348, 0.5197], ["Ga", 0.6667, 0.6674, 0.5206], ["Ga", 0.8336, 0.0, 0.5201], ["Ga", 0.6655, 0.1663, 0.5198], ["Ga", 0.8307, 0.4993, 0.5199], ["Ga", 0.9999, 0.8318, 0.5196], ["Ga", 0.9999, 0.332, 0.5188], ["N", 0.0, 0.5, 0.5069], ["N", 0.1667, 0.8333, 0.5069], ["N", 0.0, 0.0, 0.5069], ["N", 0.1667, 0.3333, 0.5069], ["N", 0.3333, 0.6667, 0.5069], ["N", 0.3333, 0.1667, 0.5069], ["N", 0.5, 0.5, 0.5069], ["N", 0.6667, 0.8333, 0.5069], ["N", 0.5, 0.0, 0.5069], ["N", 0.6667, 0.3333, 0.5069], ["N", 0.8333, 0.6667, 0.5069], ["N", 0.8333, 0.1667, 0.5069], ["Ga", 0.0, 0.5, 0.467], ["Ga", 0.1667, 0.8333, 0.467], ["Ga", 0.0, 0.0, 0.467], ["Ga", 0.1667, 0.3333, 0.467], ["Ga", 0.3333, 0.6667, 0.467], ["Ga", 0.3333, 0.1667, 0.467], ["Ga", 0.5, 0.5, 0.467], ["Ga", 0.6667, 0.8333, 0.467], ["Ga", 0.5, 0.0, 0.467], ["Ga", 0.6667, 0.3333, 0.467], ["Ga", 0.8333, 0.6667, 0.467], ["Ga", 0.8333, 0.1667, 0.467], ["N", 0.1667, 0.6667, 0.4539], ["N", 0.3333, 1.0, 0.4539], ["N", 0.1667, 0.1667, 0.4539], ["N", 0.3333, 0.5, 0.4539], ["N", 0.5, 0.8333, 0.4539], ["N", 0.5, 0.3333, 0.4539], ["N", 0.6667, 0.6667, 0.4539], ["N", 0.8333, 1.0, 0.4539], ["N", 0.6667, 0.1667, 0.4539], ["N", 0.8333, 0.5, 0.4539], ["N", 0.0, 0.8333, 0.4539], ["N", 1.0, 0.3333, 0.4539], ["Ga", 0.1667, 0.6667, 0.4139], ["Ga", 0.3333, 1.0, 0.4139], ["Ga", 0.1667, 0.1667, 0.4139], ["Ga", 0.3333, 0.5, 0.4139], ["Ga", 0.5, 0.8333, 0.4139], ["Ga", 0.5, 0.3333, 0.4139], ["Ga", 0.6667, 0.6667, 0.4139], ["Ga", 0.8333, 1.0, 0.4139], ["Ga", 0.6667, 0.1667, 0.4139], ["Ga", 0.8333, 0.5, 0.4139], ["Ga", 0.0, 0.8333, 0.4139], ["Ga", 1.0, 0.3333, 0.4139], ["N", 0.0, 0.5, 0.4008], ["N", 0.1667, 0.8333, 0.4008], ["N", 0.0, 0.0, 0.4008], ["N", 0.1667, 0.3333, 0.4008], ["N", 0.3333, 0.6667, 0.4008], ["N", 0.3333, 0.1667, 0.4008], ["N", 0.5, 0.5, 0.4008], ["N", 0.6667, 0.8333, 0.4008], ["N", 0.5, 0.0, 0.4008], ["N", 0.6667, 0.3333, 0.4008], ["N", 0.8333, 0.6667, 0.4008], ["N", 0.8333, 0.1667, 0.4008], ["Ga", 0.0, 0.5, 0.3609], ["Ga", 0.1667, 0.8333, 0.3609], ["Ga", 0.0, 0.0, 0.3609], ["Ga", 0.1667, 0.3333, 0.3609], ["Ga", 0.3333, 0.6667, 0.3609], ["Ga", 0.3333, 0.1667, 0.3609], ["Ga", 0.5, 0.5, 0.3609], ["Ga", 0.6667, 0.8333, 0.3609], ["Ga", 0.5, 0.0, 0.3609], ["Ga", 0.6667, 0.3333, 0.3609], ["Ga", 0.8333, 0.6667, 0.3609], ["Ga", 0.8333, 0.1667, 0.3609], ["N", 0.1667, 0.6667, 0.3478], ["N", 0.3333, 1.0, 0.3478], ["N", 0.1667, 0.1667, 0.3478], ["N", 0.3333, 0.5, 0.3478], ["N", 0.5, 0.8333, 0.3478], ["N", 0.5, 0.3333, 0.3478], ["N", 0.6667, 0.6667, 0.3478], ["N", 0.8333, 1.0, 0.3478], ["N", 0.6667, 0.1667, 0.3478], ["N", 0.8333, 0.5, 0.3478], ["N", 0.0, 0.8333, 0.3478], ["N", 1.0, 0.3333, 0.3478], ["H", 0.3333, 1.0, 0.327], ["H", 0.1667, 0.1667, 0.327], ["H", 0.3333, 0.5, 0.327], ["H", 0.5, 0.8333, 0.327], ["H", 0.6667, 0.6667, 0.327], ["H", 0.6667, 0.1667, 0.327], ["H", 0.8333, 0.5, 0.327], ["H", 0.0, 0.8333, 0.327], ["H", 1.0, 0.3333, 0.327], ["Ga", 0.9985, 0.5016, 0.0004], ["Ga", 0.1644, 0.8272, 0.9999], ["Ga", 0.0075, 0.0014, 0.9985], ["Ga", 0.1636, 0.3317, 0.9986], ["Ga", 0.3413, 0.6797, 0.0011], ["Ga", 0.3397, 0.1624, 0.0027], ["Ga", 0.4941, 0.4977, 0.9983], ["Ga", 0.6718, 0.838, 0.998], ["Ga", 0.5029, 0.0025, 0.0104], ["Ga", 0.6607, 0.3363, 0.9986], ["Ga", 0.829, 0.6644, 0.9968], ["Ga", 0.832, 0.173, 0.0002], ["N", 0.1678, 0.666, 0.0139], ["N", 0.3297, 0.9913, 0.0155], ["N", 0.1715, 0.1684, 0.0126], ["N", 0.3302, 0.5034, 0.012], ["N", 0.5104, 0.8386, 0.0149], ["N", 0.4984, 0.3367, 0.014], ["N", 0.6637, 0.6668, 0.0115], ["N", 0.8391, 0.005, 0.0117], ["N", 0.6666, 0.1732, 0.0143], ["N", 0.8308, 0.5013, 0.0125], ["N", 0.9984, 0.831, 0.012], ["N", 0.0007, 0.3348, 0.0133], ["Ga", 0.1664, 0.6664, 0.0531], ["Ga", 0.3301, 0.9984, 0.0549], ["Ga", 0.1664, 0.1671, 0.0526], ["Ga", 0.3328, 0.4995, 0.0521], ["Ga", 0.5016, 0.8311, 0.0545], ["Ga", 0.5008, 0.3351, 0.0531], ["Ga", 0.6665, 0.6662, 0.0517], ["Ga", 0.8343, 0.0003, 0.052], ["Ga", 0.6699, 0.171, 0.0542], ["Ga", 0.833, 0.5011, 0.0522], ["Ga", 0.9987, 0.8324, 0.0521], ["Ga", 0.0011, 0.3343, 0.0528], ["N", 0.0, 0.5, 0.0661], ["N", 0.1667, 0.8333, 0.0661], ["N", 0.0, 0.0, 0.0661], ["N", 0.1667, 0.3333, 0.0661], ["N", 0.3333, 0.6667, 0.0661], ["N", 0.3333, 0.1667, 0.0661], ["N", 0.5, 0.5, 0.0661], ["N", 0.6667, 0.8333, 0.0661], ["N", 0.5, 0.0, 0.0661], ["N", 0.6667, 0.3333, 0.0661], ["N", 0.8333, 0.6667, 0.0661], ["N", 0.8333, 0.1667, 0.0661], ["Ga", 0.0, 0.5, 0.1061], ["Ga", 0.1667, 0.8333, 0.1061], ["Ga", 0.0, 0.0, 0.1061], ["Ga", 0.1667, 0.3333, 0.1061], ["Ga", 0.3333, 0.6667, 0.1061], ["Ga", 0.3333, 0.1667, 0.1061], ["Ga", 0.5, 0.5, 0.1061], ["Ga", 0.6667, 0.8333, 0.1061], ["Ga", 0.5, 0.0, 0.1061], ["Ga", 0.6667, 0.3333, 0.1061], ["Ga", 0.8333, 0.6667, 0.1061], ["Ga", 0.8333, 0.1667, 0.1061], ["N", 0.1667, 0.6667, 0.1192], ["N", 0.3333, 1.0, 0.1192], ["N", 0.1667, 0.1667, 0.1192], ["N", 0.3333, 0.5, 0.1192], ["N", 0.5, 0.8333, 0.1192], ["N", 0.5, 0.3333, 0.1192], ["N", 0.6667, 0.6667, 0.1192], ["N", 0.8333, 1.0, 0.1192], ["N", 0.6667, 0.1667, 0.1192], ["N", 0.8333, 0.5, 0.1192], ["N", 0.0, 0.8333, 0.1192], ["N", 1.0, 0.3333, 0.1192], ["Ga", 0.1667, 0.6667, 0.1591], ["Ga", 0.3333, 1.0, 0.1591], ["Ga", 0.1667, 0.1667, 0.1591], ["Ga", 0.3333, 0.5, 0.1591], ["Ga", 0.5, 0.8333, 0.1591], ["Ga", 0.5, 0.3333, 0.1591], ["Ga", 0.6667, 0.6667, 0.1591], ["Ga", 0.8333, 1.0, 0.1591], ["Ga", 0.6667, 0.1667, 0.1591], ["Ga", 0.8333, 0.5, 0.1591], ["Ga", 0.0, 0.8333, 0.1591], ["Ga", 1.0, 0.3333, 0.1591], ["N", 0.0, 0.5, 0.1722], ["N", 0.1667, 0.8333, 0.1722], ["N", 0.0, 0.0, 0.1722], ["N", 0.1667, 0.3333, 0.1722], ["N", 0.3333, 0.6667, 0.1722], ["N", 0.3333, 0.1667, 0.1722], ["N", 0.5, 0.5, 0.1722], ["N", 0.6667, 0.8333, 0.1722], ["N", 0.5, 0.0, 0.1722], ["N", 0.6667, 0.3333, 0.1722], ["N", 0.8333, 0.6667, 0.1722], ["N", 0.8333, 0.1667, 0.1722], ["Ga", 0.0, 0.5, 0.2122], ["Ga", 0.1667, 0.8333, 0.2122], ["Ga", 0.0, 0.0, 0.2122], ["Ga", 0.1667, 0.3333, 0.2122], ["Ga", 0.3333, 0.6667, 0.2122], ["Ga", 0.3333, 0.1667, 0.2122], ["Ga", 0.5, 0.5, 0.2122], ["Ga", 0.6667, 0.8333, 0.2122], ["Ga", 0.5, 0.0, 0.2122], ["Ga", 0.6667, 0.3333, 0.2122], ["Ga", 0.8333, 0.6667, 0.2122], ["Ga", 0.8333, 0.1667, 0.2122], ["N", 0.1667, 0.6667, 0.2253], ["N", 0.3333, 1.0, 0.2253], ["N", 0.1667, 0.1667, 0.2253], ["N", 0.3333, 0.5, 0.2253], ["N", 0.5, 0.8333, 0.2253], ["N", 0.5, 0.3333, 0.2253], ["N", 0.6667, 0.6667, 0.2253], ["N", 0.8333, 1.0, 0.2253], ["N", 0.6667, 0.1667, 0.2253], ["N", 0.8333, 0.5, 0.2253], ["N", 0.0, 0.8333, 0.2253], ["N", 1.0, 0.3333, 0.2253], ["H", 0.3333, 1.0, 0.2461], ["H", 0.1667, 0.1667, 0.2461], ["H", 0.3333, 0.5, 0.2461], ["H", 0.5, 0.8333, 0.2461], ["H", 0.6667, 0.6667, 0.2461], ["H", 0.6667, 0.1667, 0.2461], ["H", 0.8333, 0.5, 0.2461], ["H", 0.0, 0.8333, 0.2461], ["H", 1.0, 0.3333, 0.2461], ["O", 0.8098, 0.5929, 0.8412], ["O", 0.7322, 0.8056, 0.7309], ["La", 0.3124, 0.0318, 0.875], ["O", 0.8189, 0.1921, 0.6088], ["O", 0.3708, 0.0553, 0.7171], ["O", 0.2005, 0.0707, 0.7784], ["Nb", 0.668, 0.7997, 0.7665], ["O", 0.375, 0.3138, 0.8934], ["La", 0.3968, 0.9554, 0.9439], ["O", 0.9457, 0.6711, 0.6627], ["O", 0.3166, 0.2186, 0.6057], ["O", 0.0278, 0.0092, 0.9607], ["O", 0.4988, 0.0554, 0.6623], ["Nb", 0.9869, 0.7994, 0.6347], ["O", 0.4664, 0.484, 0.9609], ["O", 0.4066, 0.3147, 0.8011], ["O", 0.697, 0.8745, 0.6105], ["Nb", 0.7821, 0.5028, 0.7262], ["O", 0.0765, 0.6569, 0.8046], ["O", 0.253, 0.0257, 0.9191], ["O", 0.0441, 0.4624, 0.9049], ["O", 0.0593, 0.0165, 0.7191], ["O", 0.8194, 0.6702, 0.9592], ["La", 0.2434, 0.1806, 0.6918], ["La", 0.9198, 0.8168, 0.697], ["O", 0.5324, 0.5109, 0.6113], ["O", 0.7469, 0.0699, 0.6574], ["O", 0.3722, 0.7391, 0.9652], ["O", 0.3687, 0.5942, 0.9056], ["O", 0.7795, 0.7571, 0.7883], ["La", 0.3093, 0.2472, 0.9401], ["O", 0.9115, 0.3157, 0.8516], ["O", 0.9301, 0.1952, 0.7358], ["La", 0.0188, 0.8248, 0.9322], ["O", 0.6601, 0.1154, 0.7144], ["O", 0.6438, 0.3353, 0.9622], ["O", 0.399, 0.8969, 0.8982], ["Nb", 0.6802, 0.1702, 0.6345], ["O", 0.1526, 0.8249, 0.6126], ["La", 0.2087, 0.5455, 0.9429], ["Nb", 0.2256, 0.2042, 0.8118], ["O", 0.4969, 0.0896, 0.7832], ["O", 0.9108, 0.6678, 0.7409], ["O", 0.4143, 0.288, 0.658], ["La", 0.8986, 0.2466, 0.6915], ["La", 0.2528, 0.8982, 0.8015], ["Nb", 0.8431, 0.1604, 0.8752], ["La", 0.8442, 0.5742, 0.796], ["O", 0.0906, 0.2448, 0.6693], ["Nb", 0.4873, 0.0033, 0.6991], ["O", 0.2106, 0.5716, 0.8525], ["O", 0.3536, 0.6504, 0.6133], ["O", 0.1095, 0.2979, 0.6081], ["La", 0.9865, 0.0534, 0.7589], ["O", 0.8587, 0.8511, 0.6541], ["O", 0.1784, 0.8252, 0.9626], ["O", 0.7239, 0.9865, 0.7763], ["O", 0.4506, 0.8217, 0.6986], ["La", 0.8148, 0.3789, 0.935], ["O", 0.7776, 0.509, 0.898], ["O", 0.5163, 0.0124, 0.6121], ["O", 0.372, 0.1306, 0.9677], ["O", 0.0126, 0.9605, 0.6071], ["O", 0.6941, 0.5518, 0.699], ["La", 0.6135, 0.1207, 0.8247], ["O", 0.8103, 0.1847, 0.9637], ["La", 0.4395, 0.7586, 0.87], ["O", 0.6801, 0.8532, 0.9603], ["O", 0.4808, 0.5958, 0.6662], ["La", 0.5921, 0.4388, 0.8687], ["La", 0.8417, 0.8181, 0.8653], ["O", 0.1951, 0.0425, 0.8322], ["La", 0.4191, 0.2244, 0.757], ["O", 0.4858, 0.6681, 0.7621], ["La", 0.329, 0.0613, 0.6308], ["La", 0.9424, 0.0852, 0.6319], ["La", 0.659, 0.4779, 0.6456], ["La", 0.3127, 0.4125, 0.633], ["O", 0.3771, 0.3592, 0.7241], ["O", 0.8314, 0.851, 0.9109], ["O", 0.6394, 0.301, 0.6117], ["La", 0.6253, 0.6597, 0.933], ["O", 0.9898, 0.1443, 0.889], ["O", 0.0913, 0.2352, 0.7912], ["O", 0.8469, 0.3516, 0.7968], ["O", 0.7538, 0.3174, 0.6595], ["O", 0.8462, 0.6552, 0.611], ["La", 0.9892, 0.5799, 0.8705], ["La", 0.4902, 0.5937, 0.7116], ["O", 0.6718, 0.4007, 0.7561], ["O", 0.723, 0.0003, 0.855], ["La", 0.7541, 0.2063, 0.7588], ["O", 0.8733, 0.4066, 0.7193], ["O", 0.5405, 0.2128, 0.8551], ["La", 0.532, 0.8016, 0.6416], ["O", 0.1553, 0.3222, 0.9603], ["O", 0.004, 0.5111, 0.9633], ["O", 0.613, 0.671, 0.8719], ["O", 0.1325, 0.962, 0.6599], ["La", 0.2054, 0.3938, 0.8818], ["O", 0.046, 0.8054, 0.8808], ["La", 0.0807, 0.4307, 0.8137], ["O", 0.7509, 0.161, 0.906], ["O", 0.3964, 0.92, 0.8359], ["O", 0.2067, 0.3192, 0.838], ["La", 0.8694, 0.0538, 0.9389]]}, "definitions": "The barrier for holes is the channel's valence edge less the insulator's, and that for electrons is the insulator's conduction edge less the channel's. By our own rule, the glass's valence edge passes over one filled level for every 20 anions, which in oxides usually puts it 0.2 to 0.7 eV under the highest, and with nitrogen can put it further. Its conduction edge passes over up to as many empty levels that are spread over fewer than ten atoms.", "run_times": ["r²SCAN and HSE06 on the channel's crystal (4 atoms): 11 s on 16 vCPUs (Intel Xeon).", "melt, quench and vibrations of the glass with PET-MAD, 6 runs (92 atoms): 1,123 to 1,785 s each on 4 vCPUs (AMD EPYC, Intel Xeon).", "r²SCAN relaxation of the glass in the DFT code, 6 runs (92 atoms): 192 to 1,268 s each on 16 vCPUs (AMD EPYC, Intel Xeon).", "levels of the glass in the DFT code, once with HSE06 and twice with dielectric-dependent PBE0, 6 runs (92 atoms): 231 to 415 s each on 16 vCPUs (AMD EPYC, Intel Xeon).", "melt and quench of the insulator on the channel with PET-MAD, 10 runs (274 atoms): 575 to 4,287 s each on 16 vCPUs (AMD EPYC, Intel Xeon).", "r²SCAN relaxation of the stack in the DFT code, 10 runs (364 atoms): 432 to 1,181 s each on 16 vCPUs (AMD EPYC, Intel Xeon)."]}